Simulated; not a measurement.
{"formula": "Am6TeO12", "space_group": "R-3", "property": "effective masses", "method": {"name": "r²SCAN without spin–orbit coupling or phonons, as the bare bands' conductivity masses, averaged over each edge's carriers at 300 K", "program": "The DFT code and BoltzTraP2 26.3.1", "known_error": "Our tests don't cover masses that fail their checks, or that are from a gap under 0.1 eV."}, "notes": ["Carrier masses, by BoltzTraP2 on the DFT code's bands in r²SCAN without spin–orbit coupling, whose gap is 0.05 eV. They are averaged over the carriers in all of a band edge's valleys at 300 K, with one relaxation time. Below, k is in the reciprocal axes of the conventional cell. The figures in these notes are only a guide, and aren't given as values.", "In reality an actinide's 5f bands are much changed by spin–orbit coupling and by correlation, which are left out, so the figures for any edge that is made of them are only a rough guide.", "The remaining notes are on the crystal's structure and ground state.", "Nearly all the compounds of Am from which the hull is built are copies of like elements' compounds, so a missing competing phase is likelier than usual.", "A partly filled 5f shell has several states in r²SCAN, and a calculation can end in one that is up to 0.1 eV per atom above the lowest, with another gap and another ranking of the magnetic orders. In our tests against measurement, r²SCAN bound trivalent americium too weakly, by about 0.8 eV for each Am atom, and tetravalent by 0.4. So it can make americium divalent where it really isn't.", "The ground state's moments on americium are the spins alone, without the orbital moments that spin–orbit coupling brings. In trivalent americium, the usual kind, the orbital moment cancels the spin, so americium may really have no moment.", "r²SCAN puts the filled 5f levels of americium too high and the empty ones too low, so the real gap may be much wider than r²SCAN's, as it was by 1.5 to 2 eV in our tests of three dioxides.", "The ground state's two gaps alone don't show whether spin–orbit coupling has inverted the bands.", "r²SCAN can choose the wrong magnetic order, or give one to a crystal that really has none."], "caution": "Some of these results are doubtful; see the notes after them.", "values": {"electron_mass_mₑ": null, "hole_mass_mₑ": null}, "structure": {"cell": {"a": 10.043, "c": 9.704}, "sites": [["Am", "18f", 0.0469, 0.2562, 0.6508], ["Te", "3a", 0, 0, 0], ["O", "18f", 0.032, 0.2265, 0.4019], ["O", "18f", 0.0433, 0.1824, 0.8921]], "relaxed_in": "r²SCAN", "starting_structure": "a guess, made by putting other elements into another crystal's structure, with its cell estimated from like compounds, by learned potentials and a fit to DFT's volumes"}, "ground_state": {"method": "r²SCAN", "program": "dft", "energy_above_hull_meV_per_atom": 35, "magnetic_order": "ferromagnetic"}, "notes_on_the_results": {"notes": ["Electrons, whose edge lies at a point near k = (0, 0, 0.39): 1.35 mₑ in the ab plane and 6.94 along c, with a harmonic mean of 1.85. Their band comes within 0.02 eV of that edge at Γ, where the gap counts as direct. Their density-of-states mass, that of one band with both spins which would hold as many carriers as all their valleys do, is 2.06 mₑ. At the edge's own wavevector, the next band of its spin lies 0.26 eV higher. Among the states within 0.1 eV of the edge, that vertical distance falls to about 0.12 eV. The other spin's edge lies about 0.74 eV higher.", "Holes, whose edge lies at Γ: 18.7 mₑ in the ab plane and 1.14 along c, with a harmonic mean of 3.06. Their density-of-states mass, that of one band with both spins which would hold as many carriers as all their valleys do, is 4.22 mₑ. At the edge's own wavevector, the next band of its spin lies 0.21 eV lower. Among the states within 0.1 eV of the edge, that vertical distance falls to about 0.02 eV. The other spin's edge lies about 3.00 eV lower.", "With a gap under 0.1 eV the masses are unsure, since a slight error in the levels could close it, or change a light mass greatly."]}, "run_times": {"this_property": ["r²SCAN single point with band energies, 6 runs (19 atoms, 8×8×8 k-mesh, spin-polarised): from 2.5 min (bands at 262 k-points) to 5.1 min (bands at 320 k-points) on 16 vCPUs, summing to 21 min.", "BoltzTraP2, band interpolation and Boltzmann transport (19 atoms, 14 bands, 501 irreducible k-points): 7 s on 4 vCPUs (AMD EPYC).", "Together these used 5.6 vCPU-hours."]}}